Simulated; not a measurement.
{"formula": "KMgNiCl6", "space_group": "C2", "property": "magnetic ordering temperature, exchange couplings and magnons", "method": {"name": "r²SCAN+U+rVV10 (U = 2.4 eV on Ni) fit to collinear orders' energies, with a classical Monte Carlo", "program": "The DFT code and UppASD 6.0.2", "known_error": "On oxides and fluorides with a U it was mostly too low, and came within a quarter of the measured ordering temperature for 7 of 9 in our first test but only 1 of 11 in a second, where it gave 0.1 to 2 times the measured one, and it was far too high for a ferromagnetic iodide."}, "notes": ["The couplings are from the energies of collinear orders, with the relaxed crystal held. 18 runs were made, in cells of up to 36 atoms. The k-meshes have 24 to 60 points.", "The Curie–Weiss temperature is much rougher than an ordering temperature, and can have the wrong sign where couplings compete.", "With the same couplings, quantum spins S would have mean-field and Curie–Weiss temperatures (S + 1)/S times as large as these classical ones.", "With a U the couplings and magnons may still be too strong. Classical spins order too low, which can hide that in the temperature.", "The remaining notes are on the crystal's structure and ground state.", "In our tests on five chlorides and bromides, the gap in r²SCAN with a U was up to 1.5 eV too narrow.", "r²SCAN+U+rVV10 can choose the wrong magnetic order, or give one to a crystal that really has none."], "caution": "Some of these results are doubtful; see the notes after them.", "values": {"neel_temperature_K": null}, "structure": {"cell": {"a": 6.418, "b": 10.425, "c": 6.852, "beta": 92.54}, "sites": [["K", "2a", 0, 0, 0], ["Mg", "2b", 0, 0.6741, 0.5], ["Ni", "2b", 0, 0.3289, 0.5], ["Cl", "4c", 0.1342, 0.4856, 0.6941], ["Cl", "4c", 0.172, 0.1815, 0.6885], ["Cl", "4c", 0.1995, 0.815, 0.7155]], "relaxed_in": "r²SCAN+U+rVV10 (U = 2.4 eV on Ni)", "starting_structure": "a calculated one from the Alexandria database"}, "ground_state": {"method": "r²SCAN+U+rVV10", "program": "dft", "energy_above_hull_meV_per_atom": 107, "magnetic_order": "antiferromagnetic"}, "notes_on_the_results": {"notes": ["The fit is too poor for any of the figures below to be given as a value. Such a misfit comes from couplings of more than two spins, from orbitals that are filled differently in different orders, or from longer couplings than could be fitted.", "They are fitted to E = −Σ J e·e over pairs of unit vectors, so a positive J favours parallel spins. There are 6 couplings, out to 9.3 Å, which take in those of longer bonds. Of the couplings, 4 are too small to tell from none, and taken as none. The fit misses the energies by 0.13 meV per spin, where those energies span 1.4 meV per spin. The spins are Ni 1.0 μB, by the orders' net moments.", "The chief couplings in meV, each with the first atom's number of such neighbours and how their spins lie: Ni–Ni −0.33 (4 at 6.12 Å, opposed), +0.12 (2 at 6.42 Å, parallel).", "All of one atom's couplings add up to: Ni +1.56 meV. In such a sum each counts as positive where it favours this order. In the model, parallel spins lie 1.3 meV per spin above this order, with the structure held.", "In the model this order is stable against every small turn, so no spiral, canting or other order lies lower.", "In a classical Monte Carlo (UppASD) it orders at 2.7 K, against 6.0 K in mean field. In one direction its order has next to no stiffness, since its layers or chains are hardly coupled or since couplings cancel, and a lone layer or chain of such spins never quite orders. So the Monte Carlo's figure is only an estimate: the temperature at which the order spreads across the finite sample that was simulated, or across one of its layers. Whether and where the real crystal orders would depend on its anisotropy and on quantum fluctuations, which are left out. The Curie–Weiss temperature is −4.1 K for these classical spins.", "Magnons, by UppASD's linear spin-wave theory without anisotropy: their band is 3.6 meV wide, and long waves travel at 2.1 km/s in the fastest direction. The long waves' speed in the slowest direction couldn't be settled."]}, "run_times": {"this_property": ["r²SCAN+U+rVV10 single point, 18 runs (spin-polarised): from 17 s (18 atoms, 45 k-points) to 82 s (36 atoms, 24 k-points) on 16 vCPUs (Intel Xeon), summing to 12 min.", "UppASD, classical Heisenberg Monte Carlo temperature scan with the model's ground state and spin waves (2 spins and 6 couplings per cell, supercells of some thousands of spins): 21 s on 16 vCPUs (AMD EPYC).", "Together these used 3.4 vCPU-hours."]}}